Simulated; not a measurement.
{"formula": "NaNiRuF6", "space_group": "C2/m", "property": "magnetic ground state among collinear orders", "method": {"name": "r²SCAN+U (U = 2.4 eV on Ni)", "program": "dft", "known_error": "On oxides and halides with a U in our tests, it told rightly whether a magnet has a net moment or is an antiferromagnet in 158 of 184, missed measured ordered moments by 0.3 μB on average, and gave an order to 10 of 11 that really have none. Its competing phases and elements may have used any of our builds. Put on one zero, their energies agreed within 0.13 meV per atom in nine of ten, but about one magnetic run in fifty ended in another state."}, "notes": ["The moments are spins alone, and a site's is that within a sphere whose radius is about 0.4 of its atom's shortest bond. That holds only a third to three quarters of a 4d or 5d ion's spin.", "A label such as Ni2 counts that element's sites, in the structure's order."], "caution": "Some of these results are doubtful; see the notes after them.", "structure": {"cell": {"a": 12.64, "b": 7.442, "c": 7.292, "beta": 124.57}, "sites": [["Na", "4i", 0.2801, 0, 0.3901], ["Ni", "2a", 0, 0, 0], ["Ni", "2c", 0, 0, 0.5], ["Ru", "4e", 0.25, 0.25, 0], ["F", "4i", 0.0727, 0, 0.3211], ["F", "4i", 0.3256, 0, 0.1069], ["F", "8j", 0.1267, 0.1981, 0.6798], ["F", "8j", 0.1319, 0.1913, 0.0873]], "relaxed_in": "r²SCAN+U (U = 2.4 eV on Ni)", "starting_structure": "a calculated one from the Alexandria database"}, "values": {"magnetic_order": "ferrimagnetic", "kind_of_order_is_decided_in_this_method": true, "net_moment_μB_per_formula_unit": 1.0, "magnetisation_T": 0.083, "site_moments_μB": {"Ni2": 1.74, "Ni1": -1.73, "Ru": 0.64, "F3": 0.06}, "list_of_orders_from_another_structure_or_filling": [{"order": "the ground state's order (spins opposed in all of the Ni–Ni pairs at 3.58 Å, half of the Ni–Ru pairs at 3.66 Å, none of the Ru–Ru pairs at 3.71 Å and none at 6.32 Å)", "energy_meV_per_magnetic_atom": -7.0}, {"order": "spins opposed in all of the Ni–Ni pairs at 3.58 Å, half of the Ni–Ru pairs at 3.66 Å, all of the Ru–Ru pairs at 3.71 Å and all at 6.32 Å", "energy_meV_per_magnetic_atom": -6.8}, {"order": "spins opposed in half of the Ni–Ni pairs at 3.58 Å, 3/4 of the Ni–Ru pairs at 3.66 Å, half of the Ru–Ru pairs at 3.71 Å and half at 6.32 Å", "energy_meV_per_magnetic_atom": -3.4}, {"order": "Ni opposed to Ru (spins opposed in none of the Ni–Ni pairs at 3.58 Å, all of the Ni–Ru pairs at 3.66 Å, none of the Ru–Ru pairs at 3.71 Å and none at 6.32 Å)", "energy_meV_per_magnetic_atom": -2.6}, {"order": "parallel spins", "energy_meV_per_magnetic_atom": 0}]}, "ground_state": {"method": "r²SCAN+U", "program": "dft", "energy_above_hull_meV_per_atom": 108}, "notes_on_the_results": {"notes": ["By their coarse meshes of k-points, the list's energies can be several meV off.", "The runs in the list of orders had another structure, spin state or filling of the orbitals than the ground state, so their energies don't measure the coupling of its spins.", "The crystal's relaxation moved far from the starting structure.", "The crystal's relaxation began in space group Imma with 18 atoms in the primitive cell, and didn't keep that symmetry.", "Spins are opposed in all of the Ni1–Ni2 pairs at 3.65 Å and in all of the Ni1–Ru pairs at 3.67 Å.", "This is the lowest state found from 12 collinear starts. The list's distances and energies, per Ni or Ru atom, are from rougher runs with fewer k-points, on the structure to which parallel spins first relaxed. With the two compared states relaxed and with the full k-points, this state lies 9.4 meV per Ni or Ru atom below parallel spins. The list leaves out further states, from −2.5 up.", "Parallel spins gain 110 meV per Ni or Ru atom by a distortion that changes the crystal's symmetry, to which an opposed order led, and the comparison allows for that.", "The crystal has moments on Ru, which has no U, and in our tests on such compounds the gap in r²SCAN+U was typically a third of HSE06's.", "The ground state leaves out spin–orbit coupling, which is strong on Ru, and can change or remove the moments, and with them the order and any gap."]}}